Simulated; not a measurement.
{"formula": "LaFeNiSi2", "space_group": "I-4m2", "property": "magnetic ground state among collinear orders", "method": {"name": "r²SCAN", "program": "dft", "known_error": "On metals of V to Ni other than oxides and halides in our tests, it told rightly whether a magnet has a net moment or is an antiferromagnet in 82 of 96, made strong magnets' net moments 14% too large on average, and gave moments to 13 of 22 that have no magnetic order. Its competing phases and elements may have used any of our builds. Put on one zero, their energies agreed within 0.13 meV per atom in nine of ten, but about one magnetic run in fifty ended in another state."}, "notes": ["The moments are spins alone, and a site's is that within a sphere whose radius is about 0.4 of its atom's shortest bond.", "r²SCAN puts the magnetic metals Cr, Fe and Co too low in energy beside many of their compounds, so one that has been made can seem unstable, most of all where that element is among its competing phases.", "Plain r²SCAN's moments in the antiferromagnetic metals that we tested were about right where the measured ones are large, but 1 to 2 μB too high where those are about 2 μB or less. Plain r²SCAN also gives moments, small or large, to many metals that have no magnetic order."], "caution": "Some of these results are doubtful; see the notes after them.", "values": {"magnetic_order": "antiferromagnetic", "kind_of_order_is_decided_in_this_method": true, "net_moment_μB_per_formula_unit": 0.0, "site_moments_μB": {"Fe": [2.25, -2.25]}, "list_of_orders": [{"order": "the ground state's order (spins opposed in all of the Fe–Fe pairs at 4.14 Å and half at 5.68 Å)", "energy_meV_per_magnetic_atom": -52}, {"order": "parallel spins", "energy_meV_per_magnetic_atom": 0}, {"order": "spins opposed in none of the Fe–Fe pairs at 4.14 Å and all at 5.68 Å", "energy_meV_per_magnetic_atom": 43}, {"order": "spins opposed in half of the Fe–Fe pairs at 4.14 Å and half at 5.68 Å", "energy_meV_per_magnetic_atom": 57}]}, "structure": {"cell": {"a": 4.114, "c": 9.845}, "sites": [["La", "2a", 0, 0, 0], ["Fe", "2c", 0, 0.5, 0.25], ["Ni", "2d", 0, 0.5, 0.75], ["Si", "4e", 0, 0, 0.3641]], "relaxed_in": "r²SCAN", "starting_structure": "a calculated one from the Alexandria database"}, "ground_state": {"method": "r²SCAN", "program": "dft", "energy_above_hull_meV_per_atom": 34}, "notes_on_the_results": {"notes": ["By their coarse meshes of k-points, the list's energies can be several meV off.", "Spins are opposed in all of the Fe–Fe pairs at 4.11 Å and in half at 5.72 Å. The spins form alternating (110) layers, 2.9 Å apart.", "This is the lowest state found from nine collinear starts. The list's distances and energies, per Fe, are from rougher runs with fewer k-points, on the structure relaxed from parallel spins. With the two compared states relaxed and with the full k-points, this state lies 53 meV per Fe below parallel spins. The list leaves out the state without moments, which lies at +387."]}}